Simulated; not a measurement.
{"formula": "Mg7Rh3", "space_group": "C2/m", "property": "plasma frequency and Fermi velocity", "method": {"name": "r²SCAN", "program": "The DFT code and BoltzTraP2 26.3.1", "known_error": "In our tests on 28 metals, its plasma frequencies missed the measured ones by 13% in the median and were mostly too high, most of all in the magnets Fe and FeSn, at 1.7 and 2.6 times the measured."}, "notes": ["BoltzTraP2 interpolated the bands from 2482 irreducible k-points. The sums over the Fermi surface are at 300 K, without spin–orbit coupling. The plasma frequency is Drude's, unscreened. All electrons are taken to have one mean free path λ, which isn't calculated. Correlations that make electrons heavier are left out."], "structure": {"cell": {"a": 13.939, "b": 4.416, "c": 5.601, "beta": 98.05}, "sites": [["Mg", "2a", 0, 0, 0], ["Mg", "4i", 0.2049, 0, 0.6517], ["Mg", "4i", 0.3692, 0, 0.1102], ["Mg", "4i", 0.4142, 0, 0.6368], ["Rh", "2c", 0, 0, 0.5], ["Rh", "4i", 0.1837, 0, 0.1619]], "relaxed_in": "r²SCAN", "starting_structure": "a calculated one from the Alexandria database"}, "values": {"plasma_frequency_eV": 4.53, "rms_fermi_velocity_1e5_m_per_s": 5.2, "resistivity_times_mean_free_path_1e-16_ohm_m2": 14.4, "lowest_plasma_frequency_eV": 3.62, "highest_plasma_frequency_eV": 5.08, "resistivity_times_mean_free_path_along_best_axis_1e-16_ohm_m2": 12.7, "resistivity_times_mean_free_path_along_worst_axis_1e-16_ohm_m2": 17.6}, "ground_state": {"method": "r²SCAN", "program": "dft", "energy_above_hull_meV_per_atom": 52, "magnetic_order": "none"}, "notes_on_the_results": {"notes": ["The plasma frequency is 5.08 eV along b, 4.76 at 30° from [101] and 3.62 at 16° from [10−1], with a root mean square of 4.53. On their own k-mesh, these sums have 0.50 states per eV and atom at the Fermi level.", "The resistivity times λ is 12.7 × 10⁻¹⁶ Ω m² along b, 13.8 at 19° from [101] and 17.6 at 28° from [10−1], with a harmonic mean of 14.4."]}, "run_times": {"this_property": ["r²SCAN single point with band energies, 8 runs (10 atoms, 270 k-points): from 5 s (bands at 137 k-points) to 24 s (bands at 1,241 k-points) on 16 vCPUs, summing to 2.0 min.", "BoltzTraP2, band interpolation and Boltzmann transport, 4 runs (10 atoms, 6 bands): from 4 s (137 irreducible k-points) to 31 s (2,482 irreducible k-points) on 4 vCPUs (AMD EPYC), summing to 50 s.", "Together these used 35 vCPU-minutes."]}}